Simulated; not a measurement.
{"material": "amorphous Hf₆₅Al₃₀Sr₅ oxide", "family": "amorphous high-κ oxides", "design": {"base": "Hf", "second": "Al", "second_percent": 30, "third": "Sr", "third_percent": 5, "fourth": null, "fourth_percent": 0, "nitrogen": 0}, "nominal_atomic_percent": {"Al": 10.71, "Hf": 23.21, "O": 64.29, "Sr": 1.79}, "method": "One cell of this glass, which learned potentials quenched from the melt and DFT then relaxed. One cell's values scatter about the glass's. Springs kept the hot anions from pairing. So fast a quench leaves more disorder than a real glass has, and the composition may really crystallise or unmix. VASP then calculated the cells in r²SCAN+rVV10 at one k-point, without spin. A cell counts as relaxed if no force is over 0.15 eV/Å. A learned potential proposes how the ions follow a strain or a field, and directions in which it slides are pinned. That can leave one cell's modulus a fifth too high. The moduli are Voigt's averages, an upper bound. Neighbours are counted within 1.32 times the cation's usual distance to its three nearest anions, and their means are over the cations. The mean bond length averages each kind of bond's median. The formation energy is from the elements' crystals and molecules, whose runs had their own cutoff and k-meshes, with no correction. The electrons' responses are plain r²SCAN's. The spectrum is of independent electrons on a finer mesh, with the empty bands raised by HSE06's shift. Tauc's line is fitted where α is 30,000 to 200,000 per cm, and no gap is given where it ends well below the cells' lowest transitions. The index is at 633 nm, from ε∞ in a finite field, with that spectrum's dispersion.", "check_against_measurements": {"summary": "Against measurements on dense films and bulk glasses of oxides and oxynitrides, this method's mean error, and its root-mean-square error in a change, were: density 1% low and 5% (45 cases); Young's modulus 18% low and 21% (29 cases); index 1% high and 3% (34 cases); dielectric constant κ 3% low and 37% (76 cases); Tauc gap 13% low and 23% (31 cases, and 1 with no value). Over amorphous materials of all sorts, they were 1% high and 2% for 50 bond lengths, and 1% high and 13% for 53 coordination numbers. No formation energy or thermal conductivity was compared.", "properties": {"density": {"bar": "met", "least_change_taken_as_resolved": "12%"}, "Young's modulus": {"bar": "missed, with an error in a change of 21% (23% among films), against a bar of 11% and 64% for predicting no change", "least_change_taken_as_resolved": "26%"}, "refractive index": {"bar": "missed, with an error in a change of 4.1% among films, against a bar of 3.5% and 19% for predicting no change", "least_change_taken_as_resolved": "7%"}, "dielectric constant κ": {"bar": "missed, with an error in a change of 37% (45% among films), against a bar of 15% and 90% for predicting no change", "least_change_taken_as_resolved": "57%"}, "Tauc gap": {"bar": "missed, with an error in a change of 23%, against a bar of 9% and 39% for predicting no change", "least_change_taken_as_resolved": "26%"}, "mean bond length": {"bar": "missed, with an error in a change of 2.7% among films, against a bar of 2% and 22% for predicting no change", "least_change_taken_as_resolved": "4%"}, "mean coordination number": {"bar": "missed, with an error in a change of 13% (15% among films), against a bar of 10% and 69% for predicting no change", "least_change_taken_as_resolved": "17%"}}}, "atoms_in_the_cell": {"Al": 10, "Hf": 23, "O": 63, "Sr": 2}, "density_g_per_cm3": 7.636, "youngs_modulus_gpa": 146.29, "mean_coordination": 5.857, "mean_bond_length_angstrom": 2.073, "formation_energy_ev_per_atom": -3.572, "static_dielectric_constant": 14.608, "refractive_index": 1.965, "tauc_gap_ev": 5.63, "bulk_modulus_gpa": 123.34, "shear_modulus_gpa": 56.165, "electronic_dielectric_constant": 3.761, "hse06_gap_between_levels_at_gamma_ev": 5.446, "failures": [], "structure_from_the_learned_potential": {"cubic_cell_side_angstrom": 10.669, "positions_angstrom": {"Al": [[5.684, 0.904, 8.546], [2.345, 8.314, 5.621], [10.007, 3.036, 0.67], [4.456, 2.309, 4.386], [7.374, 1.283, 3.977], [5.441, 7.202, 2.561], [8.78, 6.487, 8.097], [8.445, 6.619, 1.937], [8.442, 3.753, 2.969], [0.0, 9.019, 7.467]], "Hf": [[4.55, 3.373, 7.328], [9.2, 1.194, 8.981], [5.118, 5.82, 5.275], [7.492, 9.649, 7.107], [2.211, 6.538, 3.279], [4.501, 1.326, 1.113], [8.118, 3.633, 5.976], [10.253, 6.084, 5.103], [1.17, 6.154, 8.117], [2.598, 0.737, 6.626], [6.981, 3.827, 10.248], [0.646, 3.088, 7.369], [9.726, 0.27, 1.641], [2.19, 4.529, 0.029], [10.177, 0.23, 5.256], [3.792, 8.877, 8.478], [4.784, 4.283, 1.734], [1.493, 0.122, 10.032], [4.618, 9.958, 4.455], [2.772, 9.23, 1.766], [7.651, 8.708, 3.929], [0.408, 7.763, 0.051], [5.582, 6.149, 8.681]], "O": [[8.534, 1.432, 5.289], [1.924, 6.431, 10.042], [6.269, 4.299, 6.478], [3.932, 7.571, 1.899], [8.702, 5.531, 6.535], [4.746, 1.365, 7.066], [2.746, 9.04, 10.361], [3.274, 1.02, 4.745], [0.805, 1.738, 5.769], [7.145, 3.081, 3.929], [3.376, 6.643, 5.022], [0.893, 5.173, 3.763], [0.436, 9.147, 9.158], [2.626, 0.616, 1.009], [0.542, 9.733, 0.983], [7.975, 10.521, 2.945], [2.922, 0.064, 8.541], [9.471, 10.348, 7.44], [0.563, 1.303, 8.525], [4.983, 7.716, 9.608], [7.907, 8.047, 8.195], [3.985, 2.674, 2.761], [5.574, 5.227, 0.123], [6.548, 9.765, 5.342], [0.633, 4.046, 1.098], [4.205, 3.822, 5.272], [9.272, 2.386, 2.172], [8.81, 2.973, 10.073], [7.492, 5.461, 9.011], [9.271, 2.843, 7.446], [6.99, 7.701, 1.946], [1.361, 7.602, 1.851], [1.108, 9.785, 6.256], [9.311, 4.239, 4.432], [10.167, 6.424, 9.266], [8.983, 9.157, 5.334], [9.298, 7.627, 0.843], [5.547, 6.92, 6.849], [3.97, 5.015, 8.328], [0.733, 4.934, 6.512], [10.37, 7.336, 7.03], [7.412, 0.802, 8.112], [2.831, 8.993, 3.877], [3.67, 9.498, 6.256], [8.641, 0.053, 10.568], [5.678, 1.081, 4.204], [5.518, 5.531, 3.202], [4.598, 10.252, 2.322], [8.8, 6.964, 3.68], [2.412, 7.671, 7.454], [6.147, 2.795, 1.161], [2.638, 2.677, 7.283], [5.374, 0.503, 10.248], [1.154, 4.183, 8.978], [8.254, 4.889, 1.638], [3.618, 3.126, 0.24], [0.084, 0.382, 3.405], [0.988, 7.48, 4.771], [2.949, 5.101, 1.913], [5.67, 7.938, 4.146], [5.657, 9.747, 8.108], [5.904, 2.858, 8.881], [0.102, 1.474, 0.309]], "Sr": [[6.879, 9.063, 10.488], [1.349, 2.822, 3.343]]}}, "structure_relaxed_by_dft": {"cubic_cell_side_angstrom": 10.652, "positions_angstrom": {"Al": [[5.703, 0.889, 8.56], [2.321, 8.332, 5.554], [10.109, 3.038, 0.545], [4.364, 2.445, 4.454], [7.312, 1.262, 3.978], [5.499, 7.051, 2.717], [8.706, 6.494, 8.036], [8.46, 6.621, 1.912], [8.519, 3.733, 2.924], [10.648, 8.994, 7.432]], "Hf": [[4.531, 3.37, 7.418], [9.248, 1.166, 8.9], [5.105, 5.892, 5.394], [7.459, 9.685, 6.995], [2.248, 6.484, 3.229], [4.536, 1.312, 1.113], [8.085, 3.614, 5.932], [10.258, 6.063, 5.04], [1.086, 6.169, 8.077], [2.516, 0.746, 6.727], [7.05, 3.809, 10.283], [0.632, 3.13, 7.288], [9.687, 0.293, 1.582], [2.317, 4.521, 10.515], [10.158, 0.245, 5.228], [3.845, 8.771, 8.38], [4.761, 4.228, 1.749], [1.532, 0.08, 9.998], [4.499, 10.161, 4.476], [2.797, 9.219, 1.778], [7.661, 8.667, 3.887], [0.434, 7.782, 0.046], [5.483, 6.083, 8.903]], "O": [[8.455, 1.363, 5.316], [1.886, 6.444, 9.96], [6.244, 4.321, 6.511], [4.002, 7.608, 2.151], [8.676, 5.503, 6.493], [4.713, 1.393, 7.141], [2.691, 8.956, 10.365], [3.222, 1.125, 4.838], [0.773, 1.764, 5.713], [7.227, 3.064, 3.884], [3.397, 6.757, 4.951], [0.942, 5.108, 3.711], [0.397, 9.155, 9.13], [2.653, 0.588, 1.008], [0.541, 9.732, 0.985], [7.922, 10.542, 2.889], [2.978, 10.627, 8.548], [9.449, 10.32, 7.39], [0.662, 1.235, 8.381], [4.968, 7.736, 9.715], [7.836, 8.052, 8.047], [3.924, 2.677, 2.796], [5.634, 5.218, 0.21], [6.452, 9.753, 5.19], [0.776, 3.995, 0.992], [4.122, 3.91, 5.384], [9.372, 2.421, 2.069], [8.85, 2.981, 9.993], [7.442, 5.493, 9.015], [9.259, 2.817, 7.395], [6.962, 7.654, 1.979], [1.405, 7.6, 1.841], [1.079, 9.778, 6.219], [9.351, 4.2, 4.422], [10.083, 6.478, 9.228], [8.938, 9.157, 5.294], [9.274, 7.691, 0.845], [5.096, 6.911, 7.112], [3.866, 4.854, 8.669], [0.766, 4.951, 6.446], [10.306, 7.328, 6.956], [7.415, 0.803, 8.087], [2.758, 9.165, 3.886], [3.639, 9.505, 6.248], [8.617, 0.067, 10.506], [5.621, 1.25, 4.326], [5.39, 5.369, 3.268], [4.637, 10.283, 2.382], [8.879, 6.95, 3.629], [2.315, 7.686, 7.397], [6.17, 2.759, 1.177], [2.617, 2.698, 7.316], [5.394, 0.447, 10.249], [1.05, 4.189, 8.934], [8.268, 4.889, 1.608], [3.658, 3.04, 0.235], [0.04, 0.395, 3.366], [0.998, 7.461, 4.687], [2.998, 5.177, 1.727], [6.02, 7.487, 4.377], [5.656, 9.729, 8.04], [5.948, 2.855, 8.92], [0.102, 1.434, 0.162]], "Sr": [[6.932, 9.013, 10.46], [1.324, 2.746, 3.252]]}}, "run_times": ["melt and quench on the learned potential PET-MAD-S 1.6 (with VASP's single points, to correct its pressure), 6 runs (98 to 103 atoms): 6,760 to 7,296 s each on 4 vCPUs (AMD EPYC).", "r²SCAN+rVV10 relaxation in VASP, 6 runs (98 to 103 atoms): 274 to 2,003 s each on 16 vCPUs (AMD EPYC, Intel Xeon).", "r²SCAN response to a field in VASP, 4 runs (98 to 101 atoms): 1,526 to 2,131 s each on 16 vCPUs (AMD EPYC).", "r²SCAN+rVV10 force constants in VASP, 4 runs (98 to 101 atoms): 544 to 939 s each on 16 vCPUs (AMD EPYC, Intel Xeon).", "r²SCAN+rVV10 elastic constants in VASP, 6 runs (98 to 103 atoms): 772 to 1,251 s each on 16 vCPUs (AMD EPYC, Intel Xeon).", "HSE06 levels in VASP, 4 runs (98 to 101 atoms): 195 to 324 s each on 16 vCPUs (AMD EPYC).", "r²SCAN optical spectrum in VASP, 4 runs (98 to 101 atoms): 759 to 1,265 s each on 16 vCPUs (AMD EPYC)."]}